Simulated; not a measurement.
{"formula": "Sr2Ag3AuAl4", "space_group": "P-4m2", "property": "plasma frequency and Fermi velocity", "method": {"name": "r²SCAN", "program": "The DFT code and BoltzTraP2 26.3.1", "known_error": "In our tests on 28 metals, its plasma frequencies missed the measured ones by 13% in the median and were mostly too high, most of all in the magnets Fe and FeSn, at 1.7 and 2.6 times the measured."}, "notes": ["BoltzTraP2 interpolated the bands from 594 irreducible k-points. The sums over the Fermi surface are at 300 K, without spin–orbit coupling. The plasma frequency is Drude's, unscreened. All electrons are taken to have one mean free path λ, which isn't calculated. Correlations that make electrons heavier are left out."], "structure": {"cell": {"a": 4.48, "c": 10.88}, "sites": [["Sr", "2g", 0, 0.5, 0.2481], ["Ag", "1a", 0, 0, 0], ["Ag", "2g", 0, 0.5, 0.6337], ["Au", "1b", 0.5, 0.5, 0], ["Al", "1c", 0.5, 0.5, 0.5], ["Al", "1d", 0, 0, 0.5], ["Al", "2g", 0, 0.5, 0.8783]], "relaxed_in": "r²SCAN", "starting_structure": "a calculated one from the Alexandria database"}, "values": {"plasma_frequency_eV": 5.25, "rms_fermi_velocity_1e5_m_per_s": 7.29, "resistivity_times_mean_free_path_1e-16_ohm_m2": 13.6, "lowest_plasma_frequency_eV": 4.21, "highest_plasma_frequency_eV": 5.7, "resistivity_times_mean_free_path_along_best_axis_1e-16_ohm_m2": 11.0, "resistivity_times_mean_free_path_along_worst_axis_1e-16_ohm_m2": 25.3}, "ground_state": {"method": "r²SCAN", "program": "dft", "energy_above_hull_meV_per_atom": 56, "magnetic_order": "none"}, "notes_on_the_results": {"notes": ["The plasma frequency is 5.70 eV in the ab plane and 4.21 along c, with a root mean square of 5.25. On their own k-mesh, these sums have 0.43 states per eV and atom at the Fermi level.", "The resistivity times λ is 11.0 × 10⁻¹⁶ Ω m² in the ab plane and 25.3 along c, with a harmonic mean of 13.6."]}, "run_times": {"this_property": ["r²SCAN single point with band energies (10 atoms, 196 k-points, bands at 50 k-points): 41 s on 4 vCPUs (Intel Xeon).", "r²SCAN single point with band energies, 6 runs (10 atoms, 196 k-points): from 19 s (bands at 320 k-points) to 36 s (bands at 594 k-points) on 16 vCPUs (Intel Xeon), summing to 2.5 min.", "BoltzTraP2, band interpolation and Boltzmann transport, 4 runs (10 atoms, 8 bands): from 6 s (105 irreducible k-points) to 10 s (594 irreducible k-points) on 4 vCPUs (AMD EPYC), summing to 32 s.", "Together these used 46 vCPU-minutes."]}}